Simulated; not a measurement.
{"formula": "As2Se2S", "space_group": "C2/m", "property": "point defect", "of": {"defect": "interstitial Se"}, "method": {"name": "HSE06 supercell at one k-point, with the atoms held where r²SCAN+rVV10 left them after a search in PBEsol, and corrected for its size", "program": "VASP 6.6.1, with our DFT code for the band gap and the permittivities, and pydefect 0.10.1 for the correction", "known_error": "This sort of defect wasn't checked systematically, but donors' levels deeper than 0.1 eV were 0.3 eV from measured ones on average, and anion vacancies' 0.5 eV."}, "notes": ["Charges from +4 to −2 were calculated, in a supercell of 50 atoms whose images lie 9.5 Å apart. There, at one mean-value k-point, away from Γ, VASP relaxed 33 defect structures with PBEsol, and then, with r²SCAN+rVV10, the best at each charge that the defect held. A relaxation stops, often at its first step in the second functional, once it is predicted to gain under 4 meV more in the first or 8 meV in the second, and that gain is counted. One that runs out of steps may have up to 50 meV left. The size correction (after Kumagai and Oba) uses a static permittivity of 11 to 180 by axis.", "VASP then ran HSE06 on six of the defect's structures and on the perfect cell, with the atoms held. Those are the states that were stable in r²SCAN or might become so, and the hybrid hasn't tested any other charge. The valence-band top is the perfect cell's highest level, moved by r²SCAN's step from its k-point to the true top, and the gap of 1.1 eV is HSE06's by our DFT code."], "caution": "Some of these results are doubtful; see the notes after them.", "structure": {"cell": {"a": 13.73, "b": 3.672, "c": 9.455, "beta": 95.85}, "sites": [["As", "4i", 0.1076, 0, 0.4223], ["As", "4i", 0.2938, 0, 0.8689], ["Se", "4i", 0.2672, 0, 0.3302], ["Se", "4i", 0.4758, 0, 0.7204], ["S", "4i", 0.1431, 0, 0.9568]], "relaxed_in": "r²SCAN+rVV10", "starting_structure": "a calculated one, made by putting other elements into a structure from the Materials Project or the Crystallography Open Database and relaxing it with the learned potential PET-OMat"}, "values": {"host_band_gap_eV": 1.11, "stable_charges": [4, 2, 0], "further_charges_may_be_stable": true, "transition_levels": [{"charges": "+4/+2", "above_valence_band_eV": 0.02, "below_conduction_band_eV": 1.09}, {"charges": "+2/0", "above_valence_band_eV": 0.28, "below_conduction_band_eV": 0.83}]}, "ground_state": {"method": "r²SCAN+rVV10", "program": "our DFT code", "energy_above_hull_meV_per_atom": 36, "magnetic_order": "none"}, "notes_on_the_results": {"notes": ["As the Fermi level rises through the gap, the defect's charge goes from +4 to +2, then 0. (+4/+2) lies 0.02 eV above the valence-band top and 1.09 eV below the conduction-band bottom. It takes more than one electron at once, but there the charge +3 lies 0.01 eV higher, so near that a negative U isn't shown. (+2/0) lies 0.28 eV above the valence-band top and 0.83 eV below the conduction-band bottom. It takes more than one electron at once (negative U), and there the charge +1 lies 0.21 eV higher. No negative state was found to be stable in the gap (though the crossing (0/−2) lies only 0.26 eV inside the conduction band).", "Counting from the valence-band top, the study from r²SCAN+rVV10's energies, in the same gap, has (+2/0) at 0.14 eV.", "At a charge of 0, it has 1 Se at 2.28 Å and 1 As at 2.48 Å, and one Se atom has moved 0.9 Å away from it. At a charge of +2, it has 1 S at 2.19 Å and 1 As at 2.57 Å, and one S atom has moved 2.4 Å away from it. At a charge of +4, it has 2 S at 2.20 Å and 1 Se at 2.81 Å.", "At a charge of +2 and −2 at least one starting structure didn't settle, or rearranged the whole cell, and is left out. That near the valence-band top, and at so high a charge, (+4/+2) and (+2/0) may not lie in the gap at all, given the error of the correction for the cell's size. The search stops at a charge of +4, though the defect has more electrons to lose. So a level may be missing where the Fermi level is low.", "Only its likeliest places were calculated, so a lower one may have been missed. At a charge of +2 it has pushed one S so far that it may have taken that atom's site, and left that atom as the interstitial. The two may then cost less apart. Only the nearest neighbours are listed, so longer bonds may be left out.", "The remaining notes are on the crystal's structure and ground state.", "Another structure of this formula, one from our own calculations in space group P1, whose strongest bonds, judged by their lengths, form layers, lies 34 meV per atom below the crystal.", "At its size, the gap in r²SCAN+rVV10 is typically 20 to 40% too narrow, by our tests, and can be under half the real one."]}, "run_times": {"this_property": ["Our DFT code, r²SCAN single point, 2 runs (10 atoms): 9 s (40 k-points) and 16 s (160 k-points) on 4 vCPUs (AMD EPYC).", "Our DFT code, r²SCAN single point with band energies (10 atoms, 108 k-points, bands at 159 k-points): 14 s on 16 vCPUs (AMD EPYC).", "Our DFT code, r²SCAN single point with band energies, 4 runs (10 atoms): from 14 s (108 k-points, bands at 20 k-points) to 19 s (96 k-points, bands at 4 k-points) on 4 vCPUs (AMD EPYC), summing to 66 s.", "Our DFT code, HSE06 single point with band energies (10 atoms, 81 k-points, bands at 10 k-points): 3.9 min on 16 vCPUs (AMD EPYC).", "Our DFT code, r²SCAN DFPT Γ-point phonons, permittivity and Born charges with their ground state (10 atoms, 108 k-points, 525-point k-mesh for the density and further k-points of its own for the field's response): 4.3 min on 16 vCPUs (AMD EPYC).", "Our DFT code, r²SCAN DFPT Γ-point phonons with their ground state (10 atoms, 432 k-points): 2.0 min on 16 vCPUs (AMD EPYC).", "pydefect, finite-size charge corrections, 36 runs: 2 to 4 s each on 4 vCPUs, summing to 2.1 min.", "Its runs, timed or not, include those on the perfect crystal, and the semilocal search for the defect's structures."]}}